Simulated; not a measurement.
{"formula": "ZrO2", "space_group": "P2_1/c", "property": "point defect", "of": {"defect": "Ta on Zr's site"}, "method": {"name": "r²SCAN supercell at one k-point, searched from several starting structures in PBEsol, relaxed in VASP, given its energies by single points in our DFT code, corrected for its size, and set against HSE06's band edges", "program": "VASP 6.6.1 for the supercells' structures, with our DFT code for their energies, our DFT code for the band edges and the permittivity, our DFT code for the search for higher spins, and pydefect 0.10.1 for the correction", "known_error": "Twenty donors' levels were 0.15 eV from measured ones on average, but the seven deeper than 0.1 eV were 0.4 off and the worst 1.4; formation energies were 0.5 eV off for Schottky and Frenkel pairs, nearly all in halides, and a like calculation of neutral oxygen vacancies was 0.8 eV off. All those tests but the oxygen vacancies' had VASP's energies for the supercells, and not our DFT code's. For those energies the cells weren't relaxed again in our DFT code, which would usually change the energies only slightly. A capture's relaxation and emission peak are more sensitive to that."}, "notes": ["Charges from +1 to −1 were calculated, in a supercell of 72 atoms whose images lie 9.6 Å apart. There, at one mean-value k-point, away from Γ, VASP relaxed ten defect structures with PBEsol, and then, with r²SCAN, the best at each charge that the defect held. A relaxation stops, often at its first step in the second functional, once it is predicted to gain under 4 meV more in the first or 8 meV in the second, and that gain is counted. One that runs out of steps may have up to 50 meV left. The size correction (after Kumagai and Oba) uses a static permittivity of 17 to 23 by axis.", "Where Ta has a partly filled d or f shell, its levels are less sure, since r²SCAN misplaces such a shell.", "Spin–orbit coupling is left out, though it is strong in the 5d shell of Ta, so any level or spin that involves that shell is less sure.", "The remaining notes are on the crystal's structure and ground state.", "The gap in r²SCAN is typically 20 to 30% too narrow, by our tests."], "caution": "Some of these results are doubtful; see the notes after them.", "values": {"host_band_gap_eV": 5.21, "stable_charges": [1, 0, -1], "transition_levels": [{"charges": "+1/0", "above_valence_band_eV": 4.33, "below_conduction_band_eV": 0.88, "kind": "electron localised at the defect"}, {"charges": "0/-1", "above_valence_band_eV": null, "below_conduction_band_eV": null}], "formation_energy_with_fermi_level_at_valence_band_top_eV": {"+1": -3.91, "0": 0.42, "-1": 5.59}, "formation_energy_with_fermi_level_in_mid_gap_eV": -1.31, "growth_for_these_energies": {"favours_the_defect": "most", "chemical_potentials_from_elements_at_0_K_eV": {"Ta": -0.11, "Zr": -2.66}, "in_equilibrium_with": ["solid Ta₄O₅ (structure by analogy)", "solid Ta₂O₅ (structure by analogy)"]}, "unpaired_electrons": {"+1": 0, "0": 1, "-1": 2}, "capture_of_a_carrier": {"charge_before": 0, "captures": "hole", "zero_phonon_line_eV": 4.33, "relaxation_energy_eV": 0.7, "mean_phonon_energy_meV": 81, "huang_rhys_factor": 8.7, "classical_barrier_to_nonradiative_capture_eV": 4.68, "emission_peak_if_radiative_eV": 3.62, "emission_width_at_300_K_eV": 0.59}}, "structure": {"cell": {"a": 5.154, "b": 5.226, "c": 5.331, "beta": 99.41}, "sites": [["Zr", "4e", 0.2239, 0.0421, 0.2903], ["O", "4e", 0.0503, 0.7573, 0.0222], ["O", "4e", 0.4311, 0.1671, 0.6554]], "relaxed_in": "r²SCAN", "starting_structure": "a calculated one from the Open Quantum Materials Database"}, "ground_state": {"method": "r²SCAN", "program": "our DFT code", "energy_above_hull_meV_per_atom": 0, "magnetic_order": "none"}, "notes_on_the_results": {"notes": ["Aligned by the mean electrostatic potential, HSE06's valence-band top lies 0.70 eV below r²SCAN's, and its conduction-band bottom 0.36 eV above r²SCAN's, whose gap is 4.15 eV with the supercell's settings. Unless it is said below, a deep level stays put while those edges move, so its depth changes by that edge's shift.", "The formation energies and levels are from single points in our DFT code with r²SCAN, at the same k-point, on the structures that VASP relaxed: the perfect cell's and the defect's at charges of +1, 0 and −1, and also as the trapped electron distorts it. The elements' energies are our DFT code's too, as the chemical potentials are. The structures, the spins, the orbitals that decide which states count and the relaxation that follows a capture are VASP's. So are r²SCAN's own gap and band edges above, and the energy by which the perfect crystal traps a carrier, which therefore compares only roughly with the energies here.", "At the level (+1/0) the electron is localised on a single Ta (one with 7 O neighbours). Its energy is taken from the orbital that it fills, in the distorted cell with that orbital empty, since r²SCAN would spread it out, and moves with the conduction-band bottom from r²SCAN to HSE06. The level (0/−1) isn't settled, since if the localised electron comes out too deep, it comes out too near the conduction band. The crossing (+1/−1) doesn't depend on that, and lies 4.75 eV above the valence-band top.", "At a charge of +1, it has 7 O at 1.95 to 2.22 Å, where Zr had 7 O at 2.05 to 2.27 Å. At a charge of −1, with two unpaired electrons and 63% of the atoms' spin on one Ta, it has 7 O at 2.07 to 2.25 Å, where Zr had 7 O at 2.05 to 2.27 Å. At a charge of 0 the defect has the localised electron. 72% of its orbital is on one Ta. The Ta's 7 bonds to O, of 1.95 to 2.22 Å, lengthen by between 0.01 and 0.07 Å.", "Where a closed shell's last filled and first empty orbitals lay close in energy and were at least partly localised, our DFT code relaxed it in r²SCAN both without spin and as a triplet. For the charge of −1, where they lay 0.19 eV apart, the triplet was then relaxed in VASP too, and there it lies 0.20 eV lower than the closed shell, and so takes its place. No state with opposed spins and no net moment was sought.", "At a charge of 0 the defect can capture a hole from the valence-band top, which frees 4.33 eV. The atoms then move, by 1.0 amu^½ Å in mass-weighted distance, and give 0.70 eV to phonons, so the emission peaks at 3.62 eV. Of that relaxation, 0.31 eV is the correction for the cell's size, mostly for the ions' polarisation beyond it. The motion and its forces are only those within the cell. By the forces that set off that motion, the phonons' mean energy is 81 meV, and so the Huang–Rhys factor is 8.7. That makes the band 0.56 eV wide at half its height in the cold, and 0.59 eV at 300 K. The two states' parabolas cross 4.7 eV up, which is the classical barrier to capture without light. Any error in HSE06's gap passes into these energies. Stiff modes rule the phonons' mean energy, so the Huang–Rhys factor is a lower bound. This isn't the light of a transition within Ta's own d or f shells, which wasn't calculated. The hole is taken from its band's edge, though by this method it first traps itself in this crystal, by 0.36 eV, which would lower the zero-phonon line by as much. In our tests in GaN, this method's emission peaks were 0.15 to 0.9 eV too low.", "These numbers aren't settled, and are only for information. Counted from the valence-band top, the runs put the level (0/−1) at 5.18 eV.", "O₂ is taken as no richer than at 1000 K and 1 bar, and all else is at 0 K. With the Fermi level less than 3.91 eV above the valence-band top its energy is below zero, so it would form until it had pushed the Fermi level back.", "Each charge's spin was chosen at a k-point that splits degenerate levels, and in PBEsol unless another came close there or a triplet was run as above, so a higher one may be the true one. Only the nearest neighbours are listed, so longer bonds may be left out. HSE06 often makes so wide a gap too narrow, by a few tenths of an eV or, in the widest, by over 2 eV, so levels may lie further from one edge or both than is given, and one just inside the true gap may be missed. The edges' error also passes into the formation energies of charged states, and of those with a shallow or localised carrier.", "The remaining notes are on the crystal's structure and ground state.", "The crystal's relaxation moved far from the starting structure."]}, "run_times": {"this_property": ["Our DFT code, r²SCAN single point (12 atoms, 72 k-points): 22 s on 4 vCPUs (Intel Xeon).", "Our DFT code, HSE06 single point with band energies (12 atoms, 40 k-points, bands at 3 k-points): 31 s on 16 vCPUs (AMD EPYC).", "Our DFT code, r²SCAN single point with band energies (12 atoms, 126 k-points, bands at 4 k-points): 12 s on 4 vCPUs (Intel Xeon).", "Our DFT code, r²SCAN DFPT Γ-point phonons, permittivity and Born charges with their ground state (12 atoms, 72 k-points, further k-points of its own for the field's response): 23 s on 16 vCPUs (AMD EPYC).", "pydefect, finite-size charge corrections, 19 runs: 2 to 7 s each on 4 vCPUs, summing to 55 s.", "Our DFT code, r²SCAN relaxation of a supercell's atoms, to compare its spins, 2 runs (72 atoms, 1 k-point): 57 s (1 step) and 7.5 min (spin-polarised, 5 steps) on 4 vCPUs (Intel Xeon).", "Our DFT code, r²SCAN single point, 5 runs (72 atoms, 1 k-point): from 29 s (charged cell) to 62 s (spin-polarised, charged cell) on 4 vCPUs (Intel Xeon), summing to 3.8 min.", "Our DFT code, r²SCAN single point with band energies (12 atoms, 126 k-points, bands at 16 k-points): 18 s on 4 vCPUs (Intel Xeon).", "Its runs, timed or not, include those on the perfect crystal, and any on an element, but not those behind its hull of competing phases."]}}